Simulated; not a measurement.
{"property": "formation energy and charge levels of a defect in a 2D semiconductor or insulator", "host": "monolayer WS₂ (2H)", "formula": "WS2", "defect": "Fe on a site of W", "symbol": "Fe_W", "series": ["Atoms on a site of W, in monolayer WS₂, with what is put in changing", "Monolayers with Fe on the site of a cation, with the host changing", "Fe_W in monolayer WS₂, with the biaxial strain changing"], "method": "Plane-wave PAW DFT in our DFT code, on a free-standing monolayer that repeats only in its plane, with no symmetry and no vibrations. r²SCAN+rVV10 made 78 rough relaxations in a cell of 48 sites at one k-point, from different sites, remade bonds, random moves and net spins, and from the lowest neutral shapes among 120 relaxations in the learned potential PET-MAD and in another. r²SCAN+rVV10 relaxed the lowest few at each charge in the main cell of 108 sites at Γ, and HSE06, which has no dispersion here, relaxed the lowest few of those, and each charge's shape at the next. r²SCAN+rVV10 also tried HSE06's lowest. rev-vdW-DF2 relaxed only r²SCAN+rVV10's lowest, or failing that HSE06's. Each of these three functionals has its own lattice, which is held. Forces were brought under 0.025 eV/Å. The charges from −2 to +2 were tried. The screened hybrid is a single point on HSE06's structure. It is r²SCAN with a share of exact exchange that follows the sheet's calculated screening, from 7% at short range to 100% at long range. Spin–orbit coupling is only in the values that name it, which are single points with any moment along the normal. Each listed charge's lowest state in the main cell was tested by our DFT code's search for lower electronic states. A charged cell is corrected to a lone defect by our own form of the dielectric-slab correction (after Komsa and others, Phys. Rev. X 4, 031044), with r²SCAN+rVV10's static polarisabilities and the far atoms' potentials.", "lab_check_and_known_error": "This kind missed its lab check for levels, sites and ionisation energies, and passed it for the type of doping. The levels were measured by tunnelling in Mo and W dichalcogenides on substrates, while these sheets are free, and are themselves uncertain by 0.1 to 0.35 eV. With spin–orbit shifts added, HSE06's one-electron levels missed 21 measured depths by 0.30 eV on average (14% of the gap, against a mark of 10%), mostly by being shallower, and ordered 87% of clearly different pairs rightly. Its charge transition levels missed 12 by 0.29 eV (15%), the screened hybrid's by 0.27 (14%), and both ordered only 55% rightly. HSE06 had the measured type of doping in 24 of 26 cases, and the site, shape or spin in 10 of 14, some of them measured on thicker crystals, and two hosts' ionisation energies missed by 3% on average. Before doubtful measurements were set aside those were 25 of 29, 10 of 15 and, for three hosts, 6%. No formation energy was checked against a measurement. In r²SCAN+rVV10, and mostly in Mo and W dichalcogenides, a cell about twice as large moved formation energies and levels by 0.02 eV on average (under 1% of the mean energy or gap), though a shallow carrier's can move by 0.2. In that functional VASP repeated 49 formation energies to 0.02 eV on average (0.7% of their mean size), and 99 levels to under 0.01 eV (0.3% of the gap). In 59 cases from across this kind, a search with three times the starts found an HSE06 state that was over 0.1 eV lower (4% of a typical gap) at 10 of 195 charges, by up to 0.85 eV, though at none in a Mo or W dichalcogenide.", "definitions": "A defect counts as named while its guests stay near their sites and no other atom leaves its own by most of a bond. Other defects of the same atoms, such as swaps, weren't searched in full. Charge transition levels are thermodynamic, between the lowest shapes and spins found at each charge, and include the weakly screened energy of charging a sheet in vacuum. Of the band gaps, only the screened hybrid's and G₀W₀'s have that energy too, so a level just beyond another method's edge (a negative depth) can be inside a free sheet's gap. The screened hybrid's depths can be a few tenths of an eV too large, as its gap is mostly wider than G₀W₀'s and lacks spin–orbit coupling. A substrate or a dielectric would narrow the gap, and make donors and acceptors shallower. A carrier spreads over the cell if its mean weight on the outer half of the atoms is over 60% of that on all. A charge that is only such a carrier isn't counted, and a method that doesn't hold a charge has no value for its levels. A defect that is positive at mid-gap acts as a donor, and one that is negative as an acceptor, while a neutral one may still be a deep trap. There two charges are given where a level lies within 0.1 eV, and a neutral defect's spread carrier counts as given up. The screening length is 2π times the in-plane polarisability. One-electron levels are Kohn–Sham eigenvalues above that method's valence band, aligned by the far atoms with no charge correction. They're among the ten bands on either side of the last filled one, less those that spread over the cell. Without spin or spin–orbit coupling each holds two electrons. HSE06's solid reservoirs have r²SCAN+rVV10's cells, which are scaled to its own minimum unless they hold layers, chains or molecules. In a limit that is rich in one of the host's elements, the monolayer sets the other's, and no further compound is considered. A method in which the monolayer is unstable against its elements has no such limits. Heights count from the bent sheet, and nearest atoms are in Å from the defect's middle, with z along the normal. Moments are Hirshfeld's. A small v is a vacancy.", "notes": ["The functionals differ over magnetic metals, and HSE06 suits them least, so formation energies from metallic Fe are less sure, though the levels don't rest on that. In HSE06, r²SCAN+rVV10 and rev-vdW-DF2 that metal has 2.9, 2.6 and 2.1 μB, and a cohesion of 3.3, 4.9 and 5.0 eV an atom.", "Fe_W(+1) has opposed moments in HSE06, which favours them, so it may be a broken-symmetry stand-in for the true spin state. Its largest moment is 2.7 μB there, and 2.0 in r²SCAN+rVV10.", "Fe_W(+1) ended with other moments in rev-vdW-DF2 than it started with.", "Fe_W(0) has opposed moments in HSE06, which favours them, so it may be a broken-symmetry stand-in for the true spin state. Its largest moment is 3.4 μB there, and 3.1 in r²SCAN+rVV10.", "Fe_W(0) ended with other moments in rev-vdW-DF2 than it started with.", "In HSE06 the level to the charge +2 lies well inside the valence band, and isn't listed.", "In HSE06 the charge +1 is stable over less than 0.15 eV, which is within the method's error.", "In the screened hybrid the charge -2 is stable over less than 0.15 eV, which is within the method's error."], "host_values": {"lattice_constants_Å": {"HSE06": [3.159], "r²SCAN+rVV10": [3.17], "rev-vdW-DF2": [3.173]}, "bonds_in_HSE06_Å": {"W–S": [2.4]}, "band_gap_eV": {"HSE06": 2.36, "screened hybrid": 2.93, "r²SCAN+rVV10": 1.97, "rev-vdW-DF2": 1.86, "r²SCAN+rVV10 with spin–orbit coupling": 1.71, "G₀W₀ from r²SCAN, on HSE06's structure": 2.7}, "valence_band_from_the_vacuum_eV": {"HSE06": -6.11, "screened hybrid": -6.43, "r²SCAN+rVV10": -5.95, "rev-vdW-DF2": -5.93, "r²SCAN+rVV10 with spin–orbit coupling": -5.72}, "static_screening_length_in_r²SCAN+rVV10_Å": 37.7, "formation_energy_eV_per_formula_unit": {"HSE06": -2.74, "r²SCAN+rVV10": -2.55, "rev-vdW-DF2": -2.49}}, "formation_energy_when_neutral_eV": {"from bcc Fe and bcc W": {"HSE06": 3.4, "r²SCAN+rVV10": 3.3, "rev-vdW-DF2": 3.03}, "on the two limits": "They are lower bounds, since a guest's own compounds with the host's elements may form first, which can raise them by several eV.", "W-rich, with Fe from bcc Fe": {"HSE06": 3.4, "r²SCAN+rVV10": 3.3, "rev-vdW-DF2": 3.03}, "S-rich, with Fe from bcc Fe": {"HSE06": 0.65, "r²SCAN+rVV10": 0.75, "rev-vdW-DF2": 0.54}}, "charge_with_the_Fermi_level_at_mid_gap": {"HSE06": "0", "screened hybrid": "0", "r²SCAN+rVV10": "0", "rev-vdW-DF2": "0"}, "charges_stable_within_the_gap": {"HSE06": [1, 0, -1], "screened hybrid": [1, 0, -1, -2]}, "charge_transition_levels": [{"transition": "(+1/0)", "from_the_vacuum_eV": {"HSE06": -6.09, "screened hybrid": -5.88, "r²SCAN+rVV10": -5.68, "rev-vdW-DF2": -5.42, "r²SCAN+rVV10 with spin–orbit coupling": -5.67}, "above_the_valence_band_eV": {"HSE06": 0.02, "screened hybrid": 0.56, "r²SCAN+rVV10": 0.27, "rev-vdW-DF2": 0.51, "r²SCAN+rVV10 with spin–orbit coupling": 0.05}, "below_the_conduction_band_eV": {"HSE06": 2.34, "screened hybrid": 2.37, "r²SCAN+rVV10": 1.7, "rev-vdW-DF2": 1.36, "r²SCAN+rVV10 with spin–orbit coupling": 1.66}}, {"transition": "(0/-1)", "from_the_vacuum_eV": {"HSE06": -4.66, "screened hybrid": -4.65, "r²SCAN+rVV10": -4.63, "rev-vdW-DF2": -4.35, "r²SCAN+rVV10 with spin–orbit coupling": -4.63}, "above_the_valence_band_eV": {"HSE06": 1.45, "screened hybrid": 1.78, "r²SCAN+rVV10": 1.32, "rev-vdW-DF2": 1.58, "r²SCAN+rVV10 with spin–orbit coupling": 1.09}, "below_the_conduction_band_eV": {"HSE06": 0.91, "screened hybrid": 1.15, "r²SCAN+rVV10": 0.65, "rev-vdW-DF2": 0.29, "r²SCAN+rVV10 with spin–orbit coupling": 0.62}}, {"transition": "(-1/-2)", "from_the_vacuum_eV": {"HSE06": -3.64, "screened hybrid": -3.62, "r²SCAN+rVV10": -3.6, "rev-vdW-DF2": -3.55, "r²SCAN+rVV10 with spin–orbit coupling": -3.59}, "above_the_valence_band_eV": {"HSE06": 2.47, "screened hybrid": 2.81, "r²SCAN+rVV10": 2.35, "rev-vdW-DF2": 2.38, "r²SCAN+rVV10 with spin–orbit coupling": 2.13}, "below_the_conduction_band_eV": {"HSE06": -0.11, "screened hybrid": 0.12, "r²SCAN+rVV10": -0.38, "rev-vdW-DF2": -0.52, "r²SCAN+rVV10 with spin–orbit coupling": -0.42}}], "agreement_of_the_methods": "HSE06, r²SCAN+rVV10 and rev-vdW-DF2 agree on the sign of the formation energy from the elements, and span 0.37 eV, or 11% of the largest. HSE06, screened hybrid, r²SCAN+rVV10 and rev-vdW-DF2 agree on its charge at mid-gap. From the vacuum, the 4 functionals' (+1/0) levels span 0.67 eV, or 28% of HSE06's gap. From the vacuum, the 4 functionals' (0/-1) levels span 0.31 eV, or 13% of HSE06's gap. From the vacuum, the 4 functionals' (-1/-2) levels span 0.09 eV, or 4% of HSE06's gap.", "states": [{"charge": 1, "method": "HSE06", "net_spin_μB": 1, "structure": "One Fe lies 0.10 Å sideways from a site of W, with 6 S at 2.32 (×4) and 2.50 (×2) Å and 6 W at 3.11 (×2), 3.17 (×2) and 3.28 (×2) Å.", "largest_moments_μB": ["Fe 2.72", "W -0.22", "W -0.22", "W -0.20", "W -0.20", "W -0.19", "W -0.19"], "Bader_charges_e": ["Fe +0.96"], "one_electron_levels_in_the_gap_eV": {"HSE06": ["1.06 (×2): up, empty, 54% on S, 30% on W, 16% on Fe", "1.12: up, empty, 57% on W, 38% on S, 5% on Fe", "1.38: up, empty, 60% on W, 35% on S, 5% on Fe", "1.68: down, empty, 39% on W, 37% on Fe, 24% on S", "2.19: down, empty, 72% on W, 21% on S, 6% on Fe", "2.33: down, empty, 39% on W, 37% on Fe, 24% on S"], "r²SCAN+rVV10 with spin–orbit coupling": ["0.02: filled", "0.50: empty", "0.65: empty", "0.76: empty", "0.79: empty", "1.00: empty", "1.20: empty", "1.30: empty"]}, "charge_correction_eV": 0.76, "nearest_atoms": ["Fe 0.00 0.00 0.00", "S 1.48 -0.94 1.52", "S 1.48 -0.94 -1.52", "S -0.07 1.75 1.52", "S -0.07 1.75 -1.52", "S -1.70 -0.98 -1.54", "S -1.70 -0.98 1.55", "W 3.11 -0.06 0.00", "W 1.50 2.72 0.00", "W -1.65 2.70 0.00", "W 1.51 -2.78 0.00", "W -3.28 -0.09 0.00", "W -1.71 -2.79 0.00"], "next_states_found": [{"higher_by_eV": {"HSE06": 0.15}, "net_spin_μB": 3, "structure": "One Fe lies 0.09 Å sideways from a site of W, with 6 S at 2.39 (×2) and 2.47 (×4) Å and 6 W at 3.12 (×2), 3.20 (×2) and 3.29 (×2) Å."}, {"higher_by_eV": {"HSE06": 0.3}, "net_spin_μB": 1, "structure": "One Fe lies 0.11 Å sideways from a site of W, with 6 S at 2.29 (×2) and 2.32 (×4) Å and 6 W at 3.10 (×2), 3.16 (×2) and 3.29 (×2) Å. Its moments are opposed (a broken-symmetry state), so this isn't a true gap between multiplets."}]}, {"charge": 0, "method": "HSE06", "net_spin_μB": 2, "structure": "One Fe lies on a site of W, with 6 S at 2.43 Å and 6 W at 3.19 Å.", "largest_moments_μB": ["Fe 3.42", "W -0.26", "W -0.26", "W -0.26", "W -0.26", "W -0.26", "W -0.26"], "Bader_charges_e": ["Fe +1.12"], "one_electron_levels_in_the_gap_eV": {"HSE06": ["0.04 (×2): up, filled, 82% on S, 13% on Fe, 5% on W", "1.31 (×2): up, empty, 57% on W, 38% on S, 5% on Fe", "1.66: up, empty, 60% on W, 35% on S", "0.04: down, filled, 46% on W, 38% on S, 16% on Fe"], "r²SCAN+rVV10 with spin–orbit coupling": ["0.24 (×2): filled", "0.70: empty", "0.83: empty", "1.02: empty", "1.60: empty"]}, "nearest_atoms": ["Fe 0.00 0.00 0.00", "S -1.62 -0.93 1.55", "S 0.00 1.87 1.55", "S 0.00 1.87 -1.55", "S 1.62 -0.93 1.55", "S 1.62 -0.93 -1.55", "S -1.62 -0.93 -1.55", "W -1.57 2.78 0.00", "W 1.62 -2.75 0.00", "W 3.19 -0.03 0.00", "W 1.57 2.78 0.00", "W -3.19 -0.03 0.00", "W -1.62 -2.75 0.00"], "next_states_found": [{"higher_by_eV": {"HSE06": 0.38}, "net_spin_μB": 4, "structure": "One Fe lies 0.16 Å sideways from a site of W, with 6 S at 2.38 (×2) and 2.47 (×4) Å and 6 W at 3.07 (×2), 3.18 (×2) and 3.36 (×2) Å."}, {"higher_by_eV": {"HSE06": 0.46}, "net_spin_μB": 2, "structure": "One Fe lies 0.17 Å sideways from a site of W, with 6 S at 2.30 (×4) and 2.51 (×2) Å and 6 W at 3.05, 3.07, 3.13, 3.23, 3.28 and 3.35 Å."}]}, {"charge": -1, "method": "HSE06", "net_spin_μB": 3, "structure": "One Fe lies 0.06 Å sideways from a site of W, with 6 S at 2.43 Å and 6 W at 3.15 (×2), 3.17 (×2) and 3.24 (×2) Å.", "largest_moments_μB": ["Fe 3.49", "W -0.27", "W -0.27", "W -0.19", "W -0.19", "S 0.07", "S 0.07"], "Bader_charges_e": ["Fe +1.16"], "one_electron_levels_in_the_gap_eV": {"HSE06": ["0.18: up, filled, 81% on S, 13% on Fe, 5% on W", "0.27: up, filled, 82% on S, 12% on Fe, 5% on W", "0.83: up, filled, 57% on W, 38% on S", "1.54: up, empty, 55% on W, 40% on S, 5% on Fe", "1.70: up, empty, 60% on W, 35% on S, 5% on Fe", "0.17 (×2): down, filled, 58% on W, 32% on S, 10% on Fe", "0.38: down, filled, 48% on W, 33% on S, 19% on Fe"], "r²SCAN+rVV10 with spin–orbit coupling": ["0.08: filled", "0.21: filled", "0.43 (×2): filled", "0.67: filled", "1.01: empty", "1.11: empty"]}, "charge_correction_eV": 0.81, "nearest_atoms": ["Fe 0.00 0.00 0.00", "S 0.06 1.88 1.54", "S 0.06 1.88 -1.54", "S 1.65 -0.89 1.54", "S 1.65 -0.89 -1.54", "S -1.61 -0.93 1.57", "S -1.61 -0.93 -1.57", "W -3.15 -0.01 0.00", "W -1.59 -2.72 0.00", "W -1.49 2.80 0.00", "W 1.68 -2.69 0.00", "W 3.24 0.06 0.00", "W 1.67 2.78 0.00"], "next_states_found": [{"higher_by_eV": {"HSE06": 0.39}, "net_spin_μB": 5, "structure": "One Fe lies 0.13 Å sideways from a site of W, with 6 S at 2.38 (×2), 2.46 (×3) and 2.48 Å and 6 W at 3.07, 3.13, 3.15, 3.21 and 3.33 (×2) Å."}]}, {"charge": -2, "method": "HSE06", "net_spin_μB": 4, "structure": "One Fe lies on a site of W, with 6 S at 2.43 Å and 6 W at 3.15 (×2) and 3.21 (×4) Å.", "largest_moments_μB": ["Fe 3.58", "W -0.22", "W -0.22", "S 0.13", "S 0.13", "W 0.10", "W 0.09"], "Bader_charges_e": ["Fe +1.20"], "one_electron_levels_in_the_gap_eV": {"HSE06": ["0.38: up, filled, 81% on S, 13% on Fe, 5% on W", "0.46: up, filled, 82% on S, 13% on Fe, 5% on W", "1.01: up, filled, 55% on W, 40% on S, 5% on Fe", "1.12: up, filled, 57% on W, 39% on S, 5% on Fe", "1.78: up, empty, 58% on W, 37% on S, 5% on Fe", "0.35: down, filled, 53% on W, 34% on S, 13% on Fe", "0.46: down, filled, 57% on W, 31% on S, 12% on Fe", "0.66: down, filled, 44% on W, 34% on S, 22% on Fe"], "r²SCAN+rVV10 with spin–orbit coupling": ["0.04: filled", "0.31: filled", "0.46: filled", "0.62 (×2): filled", "0.85: filled", "1.00: filled", "1.22: empty"]}, "charge_correction_eV": 3.21, "nearest_atoms": ["Fe 0.00 0.00 0.00", "S 1.61 -0.93 1.55", "S 1.61 -0.93 -1.55", "S -1.60 -0.98 -1.55", "S 0.05 1.87 1.55", "S 0.05 1.87 -1.55", "S -1.60 -0.98 1.55", "W -1.51 2.77 0.00", "W -3.15 -0.08 0.00", "W 1.61 -2.77 0.00", "W 3.21 -0.01 0.00", "W 1.64 2.77 0.00", "W -1.58 -2.80 0.00"], "next_states_found": [{"higher_by_eV": {"HSE06": 0.4}, "net_spin_μB": 6, "structure": "One Fe lies 0.11 Å sideways from a site of W, with 6 S at 2.37 (×2) and 2.47 (×4) Å and 6 W at 3.11 (×2), 3.20 (×2) and 3.32 (×2) Å."}, {"higher_by_eV": {"HSE06": 0.48}, "net_spin_μB": 4, "structure": "One Fe lies 0.10 Å sideways from a site of W, with 6 S at 2.30 (×4) and 2.49 (×2) Å and 6 W at 3.12 (×2), 3.18 (×2) and 3.28 (×2) Å."}]}], "lowest_neutral_shapes_of_the_search": [{"method": "r²SCAN+rVV10, roughly, in the small cell", "above_the_lowest_eV": 0.0, "net_spin_μB": 2, "structure": "One Fe lies on a site of W, with 6 S at 2.43 Å and 6 W at 3.18 Å."}, {"method": "r²SCAN+rVV10, roughly, in the small cell", "above_the_lowest_eV": 0.35, "net_spin_μB": 0, "structure": "One Fe lies 0.26 Å sideways from a site of W, with 6 S at 2.23 (×2) and 2.32 (×4) Å and 6 W at 2.97 (×2), 3.15 (×2) and 3.46 (×2) Å."}, {"method": "r²SCAN+rVV10, roughly, in the small cell", "above_the_lowest_eV": 0.49, "net_spin_μB": 0, "structure": "One Fe lies 0.25 Å along the normal and 0.24 Å sideways from a site of W, with 5 S at 2.21 (×2), 2.25 and 2.29 (×2) Å and 6 W at 2.98 (×2), 3.17 (×2) and 3.40 (×2) Å. From it, that site's other neighbours are 1 S at 3.11 Å."}, {"method": "r²SCAN+rVV10, roughly, in the small cell", "above_the_lowest_eV": 0.61, "net_spin_μB": 4, "structure": "One Fe lies 0.22 Å sideways from a site of W, with 6 S at 2.25 (×2), 2.34 (×2) and 2.55 (×2) Å and 6 W at 3.02 (×2), 3.13, 3.25, 3.36 and 3.44 Å."}], "run_times": ["r²SCAN+rVV10 single point in our DFT code (48 atoms): 13 s on 4 vCPUs (AMD EPYC).", "r²SCAN+rVV10 rough relaxations of the search, up to eight in turn, in our DFT code, 21 runs (48 atoms): 21 to 1,372 s each on 4 vCPUs (AMD EPYC, Intel Xeon).", "relaxations with a learned potential, and not DFT (48 atoms): 10 s on one shared H100.", "relaxations with the learned potential PET-MAD, and not DFT (48 atoms): 118 s on 16 vCPUs (Intel Xeon).", "r²SCAN+rVV10 single point in our DFT code, 7 runs (108 atoms): 25 to 95 s each on 16 vCPUs (AMD EPYC).", "r²SCAN+rVV10 relaxation in our DFT code, 14 runs (108 atoms): 67 to 516 s each on 16 vCPUs (AMD EPYC, Intel Xeon).", "HSE06 single point in our DFT code (108 atoms): 15 s on one H200.", "HSE06 relaxation in our DFT code, 3 runs (108 atoms): 86 to 1,319 s each on 16 vCPUs (AMD EPYC, Intel Xeon).", "HSE06 relaxation in our DFT code, 3 runs (108 atoms): 15 to 20 s each on one H100.", "HSE06 relaxation in our DFT code, 9 runs (108 atoms): 14 to 27 s each on one H200.", "HSE06 search for a lower electronic state in our DFT code (108 atoms): 2,881 s on 16 vCPUs (AMD EPYC).", "r²SCAN+rVV10 search for a lower electronic state in our DFT code, 5 runs (108 atoms): 245 to 868 s each on 16 vCPUs (AMD EPYC, Intel Xeon).", "screened hybrid single point in our DFT code (108 atoms): 26 s on one H100.", "screened hybrid single point with a search for a lower electronic state in our DFT code (108 atoms): 2,234 s on 32 vCPUs (Intel Xeon).", "rev-vdW-DF2 single point in our DFT code (108 atoms): 19 s on 16 vCPUs (AMD EPYC).", "rev-vdW-DF2 relaxation with a search for a lower electronic state in our DFT code, 5 runs (108 atoms): 50 to 261 s each on 16 vCPUs (AMD EPYC).", "r²SCAN+rVV10 spin–orbit single point in our DFT code (108 atoms): 12 s on one H200.", "r²SCAN+rVV10 spin–orbit single point with a search for a lower electronic state in our DFT code (108 atoms): 347 s on 32 vCPUs (Intel Xeon).", "HSE06 search for a lower electronic state in our DFT code, 4 runs (108 atoms): 32 to 48 s each on one H200.", "screened hybrid single point with a search for a lower electronic state in our DFT code, 3 runs (108 atoms): 83 to 99 s each on one H200.", "r²SCAN+rVV10 spin–orbit single point with a search for a lower electronic state in our DFT code, 3 runs (108 atoms): 28 to 29 s each on one H200.", "screened hybrid single point with a search for a lower electronic state in our DFT code (108 atoms): 108 s on one H100.", "r²SCAN+rVV10 spin–orbit single point with a search for a lower electronic state in our DFT code (108 atoms): 40 s on one H100."]}